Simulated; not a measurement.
{"title": "Later ligand exchange, on hydroxylated monoclinic HfO₂(001), with 7.6 bridging OH per nm²: first AlCl₃ monomer binds at O–H and loses Cl as HCl; and in this step the grafted group loses Cl as HCl to another O–H", "sort": "later ligand exchange", "process": "Steps of this sort occur in a precursor's half-cycle of atomic layer deposition. These molecules and this surface are one of many combinations that were calculated for comparison, and need not be a working process.", "equation": "O–H* + O–AlCl₂* → (O)₂AlCl* + HCl", "notation": "A star marks what is bound to the surface. The atoms before a grafted atom count the surface's hydrogens that its ligands have taken, and it may be bonded to more.", "surface": "hydroxylated monoclinic HfO₂(001), with 7.6 bridging OH per nm², carrying the product of O–H* + AlCl₃ → O–AlCl₂* + HCl. Its Al atom is bonded to two O and one OH of the face's own. Beyond those equations, a proton has moved between the face's own groups, making an OH bonded to two Hf", "molecules": ["AlCl₃, aluminium trichloride", "HCl, hydrogen chloride"], "series": [{"series": "on several surfaces: first AlCl₃ monomer binds at X–H and loses Cl as HCl; and in this step the grafted group loses Cl as HCl to another X–H", "what_changes": "the surface", "here": "hydroxylated monoclinic HfO₂(001), with 7.6 bridging OH per nm²"}, {"series": "on hydroxylated monoclinic HfO₂(001), with 7.6 bridging OH per nm²: first MCl₃ binds at O–H and loses Cl as HCl; and in this step the grafted group loses Cl as HCl to another O–H", "what_changes": "the central atom M", "here": "Al"}, {"series": "on hydroxylated monoclinic HfO₂(001), with 7.6 bridging OH per nm²: first AlL₃ binds at O–H and loses L as HL; and in this step the grafted group loses L as HL to another O–H", "what_changes": "the ligand L", "here": "Cl"}, {"series": "on hydroxylated monoclinic HfO₂(001), with 7.6 bridging OH per nm²: AlCl₃ monomer loses one Cl after another, the first as it arrives from the gas", "what_changes": "the number of ligands already lost", "here": 1}], "method": {"slab": "The slab was cut from the bulk crystal, with 4 trilayers, of which the lowest is held. Water was split on it, at places that were sought with the learned potential PET-MAD and ranked in r²SCAN+rVV10. Its back has the same ending, which is held too. The cell has r²SCAN+rVV10's own lattice constants. For this record DFT relaxed all but the 36 held atoms of the slab's 122 (AlHf₃₂H₁₅O₇₂Cl₂), in a periodic cell of 10.18 by 10.37 Å at 90° (1.06 nm²) that is 27.5 Å high. Any DFT that went into making the slab beforehand, as for its lattice constants, was done in our DFT code, another plane-wave PAW code.", "dft": "Plane-wave PAW DFT in VASP 6.6.1, with a cutoff of 500 eV, the Γ point alone, Gaussian smearing of 0.01 eV and a dipole correction. Each gas is one molecule in a box, at the same cutoff. The PAW datasets are VASP's Al, Cl_h, H_GW, Hf_sv_GW and O_GW_new, whose projectors are applied in real space on slabs. Structures were converged on r²SCAN+rVV10's own forces, to 0.03 eV/Å unless a doubt says otherwise, by our optimiser, in which a learned potential only chooses the next point. Each energy is then a single point from a fresh start, with its total moment held at a whole number. Where a closed shell on a slab had orbitals that polarise easily, or a narrow gap, a start with opposed moments was tried too, and a triplet if that won, if the gap was narrow or, in r²SCAN+rVV10, if one atom had filled and empty levels close together. A molecule with a small gap was tried at other total moments. Other methods began from r²SCAN+rVV10's moments, and on a slab kept an open shell's total. The lowest state is given, and that search can miss a lower one. The values in HSE06-D3(BJ), rev-vdW-DF2 and RPBE are such single points on r²SCAN+rVV10's structures, and not those methods' own minima or saddles. RPBE has no dispersion term, so can put a state that dispersion binds, as it does a large adsorbed molecule, far too high. Short launches in RPBE start each run, seed its spins, and print the charges of r²SCAN+rVV10's orbitals, which they then hold still. Their energies and forces, of which VASP can warn, aren't used.", "search": "Paths were searched with the potential PET-MAD (PET-MAD-S 1.6, learned from r²SCAN without spin), with D3(BJ) added. From 26 choices of reacting atoms it relaxed 299 poses with the bonds half made, tried to climb from 52 of them to saddles, and drove the bonds from 30 other starts, and found 26 paths, repeats included. The choices were of these sorts: at an OH bonded to one Al and two Hf, with that group's own hydrogen; at an OH bonded to two Hf, with that group's own hydrogen; at an OH bonded to two Hf, with the proton of a neighbour, an OH bonded to two Hf; at an O atom bonded to three Hf, with the proton of a neighbour, an OH bonded to two Hf; at an O atom bonded to two Hf, with the proton of a neighbour, an OH bonded to two Hf; with the proton of an OH bonded to two Hf, the Al keeping the bonds that it has. A second learned potential made 155 further searches for saddles. 6 of the lowest paths were then tried in DFT. The record gives one that runs downhill from the gas if there is one, and otherwise the lowest, preferring those without side reactions. A lower path, or another reaction altogether, may exist.", "zero_point_terms": "They are harmonic, from the vibrations of 9 atoms at and around the reacting bonds, with all the others held. Each is for r²SCAN+rVV10's own states, and needn't suit a method whose value is between others. DFT's are from central differences of 0.03 Å, which soften the turning of an X–H, so that a free H₂'s or HF's reads up to about 200i cm⁻¹. "}, "known_errors": ["This sort of step missed our check against measurements. Against 4 measured apparent activation energies, of silanes with silica's OH and of water with Al–CH₃, with zero-point terms added, r²SCAN+rVV10 was off by 0.27 eV on average (31% of their mean size), and too low in 2. On the same structures the error was 0.26 eV (30%) in HSE06-D3(BJ), 0.28 eV (33%) in rev-vdW-DF2, 0.48 eV (56%) in RPBE. Of 5 differences over 0.3 eV between those cases, r²SCAN+rVV10 had the right sign in 3, and was off by 0.45 eV (55%) on average. One reference was measured in supercritical CO₂, and one is our slope through two measured rates. No barrier of a metal precursor, or on a nitride, was checked. As a rough test of energies, one molecule's ligand exchanges in r²SCAN+rVV10 released this share of a whole cycle's measured heat, which includes the film's condensation: 72% for Al₂O₃. These checks, and any counts of repeated searches, are from calculations in our DFT code, another code. On our DFT code's structures for 81 cases, VASP's barriers and energies differed from that code's by a mean 0.016 eV in r²SCAN+rVV10 (1.4% of their mean size), by 0.009 eV or less in HSE06-D3(BJ) and RPBE (under 1%), and by 0.031 eV in rev-vdW-DF2 (3%). In the 38 quickest of 64 cases that were repeated whole, r²SCAN+rVV10's values differed by a median 0.013 eV (1%). But three of those searches ended with another path or site, and had values up to fourfold, or 1.5 eV, apart.", "In 97 random steps of this kind, searched with one potential, a second search with twice the tries found a path more than 0.1 eV lower, or one with no barrier, in 16, where barriers averaged 0.9 eV. Three slower ones hadn't ended, and neither search can find a mechanism that wasn't among its routes.", "In our DFT code, a finer k-mesh moved barriers and reaction energies by under 0.01 eV on average (under 1%), and by 0.17 eV at most.", "Energies are electronic ones, extrapolated to no smearing, with no zero-point, thermal or entropy terms and no spin–orbit coupling. They hold for this slab and coverage, and the slab's size wasn't varied for this case."], "reacting_bonds": {"site_and_mechanism": "at an OH bonded to one Al and two Hf, with that group's own hydrogen", "bonds_to_form": ["H117–Cl122"], "bonds_to_break": ["O112–H117"], "bonds_free_to_break_or_stay": ["Al120–Cl122"]}, "outcome": "No saddle was found. The atoms were dragged into the product's bonding, and fell out of it when they were let go. So as far as it was followed, the step needs only the rise to the products apart. The rest of the way to the gas wasn't calculated.", "values": [{"quantity": "rise with no saddle", "definition": "The energy of the products apart less that of the surface before the step. r²SCAN+rVV10 found no saddle on the way. The other methods didn't test for one.", "eV": {"r²SCAN+rVV10": 1.8, "HSE06-D3(BJ)": 1.78, "rev-vdW-DF2": 1.62, "RPBE": 1.01}, "agreement": "The slab's 3 methods with dispersion span 0.18 eV, or 10% of r²SCAN+rVV10's value.", "zero_point_term_to_add_eV": {"r²SCAN+rVV10": -0.14}}, {"quantity": "reaction energy", "definition": "The energy of the products apart less that of the surface before the step. It's negative where the step releases energy. The surface after was relaxed from this path's end, and may not be in its lowest form.", "eV": {"r²SCAN+rVV10": 1.8, "HSE06-D3(BJ)": 1.78, "rev-vdW-DF2": 1.62, "RPBE": 1.01}, "agreement": "The slab's 3 methods with dispersion agree on the sign, and span 0.18 eV, or 10% of r²SCAN+rVV10's value. RPBE, without dispersion, has the same sign as r²SCAN+rVV10.", "zero_point_term_to_add_eV": {"r²SCAN+rVV10": -0.14}}], "notes": ["A separate search over sites and conformers found no product of this equation alone that lies more than 0.05 eV below this path's.", "The first search's path had its top at +1.52 eV from the surface before the step in r²SCAN+rVV10, and a saddle at which none of the step's bonds was clearly changing. So the search was repeated from another seed. This record gives the second path. The first's last energy is +1.88 eV.", "HSE06-D3(BJ)'s exact exchange is on VASP's coarser grid (PRECFOCK = Fast). "], "states": {"about": "All of these are r²SCAN+rVV10's, unless a key names another method. An atom's number is its place in the cell, and a bonded neighbour is any atom within about 1.3 times the sum of the covalent radii, which at a saddle can be a mere contact. Energies count from the surface before the step, with any arriving gas far away. Stiff vibrations are the harmonic ones above 1300 cm⁻¹, of the atoms around the reacting bonds alone. A slab's gap and edges are those of the whole thin slab at its k-points, surface states and underside included, so they aren't the material's own. Where a molecule has no bound empty level, its LUMO is a state of its box. The dipole is the whole cell's, and is positive where its positive end is on top. Bader's charges are from VASP's smooth valence density, in basins that critic2 found, and in tests lay up to 0.23 e from those of our DFT code (about 6% of Si's, and 10% of H's). ", "in_order": [{"state": "the surface before the step", "is": "a minimum", "energy_eV": 0.0, "lengths_Å": {"H117–Cl122": 2.79, "O112–H117": 0.96, "Al120–Cl122": 2.14}, "stiff_vibrations_per_cm": [3767], "bonded_neighbours_Å": {"O112": "H117 0.96, Al120 1.93, Hf97 2.19, Hf93 2.29", "H117": "O112 0.96", "Al120": "O108 1.80, O103 1.81, O112 1.93, Cl122 2.14, Cl121 2.32", "Cl122": "Al120 2.14"}, "bader_charges_e": {"O112": -1.43, "H117": 0.68, "Al120": 2.46, "Cl122": -0.82}, "gap_eV": {"r²SCAN+rVV10": 4.46, "HSE06-D3(BJ)": 5.5}, "band_edges_from_the_vacuum_eV": {"r²SCAN+rVV10": {"highest_filled": -7.61, "lowest_empty": -3.15}, "HSE06-D3(BJ)": {"highest_filled": -8.26, "lowest_empty": -2.77}}, "dipole_e_Å": -0.48}, {"state": "the path's start", "is": "a minimum", "energy_eV": 0.0, "lengths_Å": {"H117–Cl122": 2.79, "O112–H117": 0.96, "Al120–Cl122": 2.14}}, {"state": "the path's end", "is": "no minimum, but the point to which the atoms were dragged", "energy_eV": 1.03, "lengths_Å": {"H117–Cl122": 1.56, "O112–H117": 1.27, "Al120–Cl122": 2.31}}, {"state": "the surface after the step", "is": "a minimum", "bonded_neighbours_Å": {"O112": "Al120 1.75, Hf97 2.08, Hf93 2.16", "Al120": "O112 1.75, O108 1.76, O103 1.77, Cl121 2.10"}, "bader_charges_e": {"O112": -1.42, "Al120": 2.44}, "gap_eV": {"r²SCAN+rVV10": 4.71, "HSE06-D3(BJ)": 5.85}, "band_edges_from_the_vacuum_eV": {"r²SCAN+rVV10": {"highest_filled": -7.47, "lowest_empty": -2.75}, "HSE06-D3(BJ)": {"highest_filled": -8.22, "lowest_empty": -2.37}}, "dipole_e_Å": -0.25, "other_bonds_since_the_reactants": "Hf98–Cl121 parted"}, {"state": "the leaving gas", "is": "a molecule of HCl", "lengths_Å": {"H117–Cl122": 1.28}, "stiff_vibrations_per_cm": [2972], "bonded_neighbours_Å": {"H117": "Cl122 1.28", "Cl122": "H117 1.28"}, "bader_charges_e": {"H117": 0.29, "Cl122": -0.29}, "homo_lumo_gap_eV": {"r²SCAN+rVV10": 7.8, "HSE06-D3(BJ)": 8.31}}]}, "structures": {"about": "Positions in Å of the reacting groups and the atoms that hold them, with the vacuum along +z. The slab is periodic in its plane, so two bonded atoms may be printed a cell apart. The minima and saddles are r²SCAN+rVV10's.", "the path's start": "Hf93 6.72 7.94 15.51; Hf97 8.98 10.51 15.72; O103 5.58 9.48 16.38; O108 7.51 11.56 16.77; O112 7.95 9.11 17.04; H117 8.38 8.50 17.66; Al120 6.57 10.31 17.66; Cl121 4.74 11.63 18.18; Cl122 6.92 9.74 19.69", "the surface after the step": "Hf93 6.77 7.98 15.53; Hf97 8.97 10.46 15.75; O103 5.48 9.56 16.33; O108 7.47 11.66 16.78; O112 7.89 9.16 16.96; Al120 6.63 10.27 17.47; Cl121 5.75 10.58 19.35"}, "run_times": ["search for the lowest product with the learned potential PET-MAD and D3(BJ), 2 runs (122 to 124 atoms): 462 to 528 s each on 16 vCPUs (AMD EPYC).", "first guesses at the step's saddles with the learned potential PET-MAD and D3(BJ), 3 runs (122 to 124 atoms): 515 to 736 s each on 16 vCPUs (AMD EPYC).", "relaxations with a learned potential, and not DFT, 2 runs (120 to 122 atoms): 19 to 37 s each on one shared H100.", "checks of the proposed structures with the learned potential PET-MAD and D3(BJ), 4 runs (122 to 124 atoms): 36 to 207 s each on 8 vCPUs (AMD EPYC, Intel Xeon).", "r²SCAN+rVV10 relaxation in VASP, with the learned potential PET-MAD choosing the steps, 12 runs (120 to 122 atoms): 424 to 5,031 s each on 32 vCPUs (AMD EPYC, Intel Xeon).", "r²SCAN+rVV10 single point in VASP, after a rough start in RPBE, 21 runs (120 to 122 atoms): 279 to 559 s each on 32 vCPUs (AMD EPYC, Intel Xeon).", "r²SCAN+rVV10 relaxation of a molecule in VASP, with the learned potential PET-MAD choosing the steps, 3 runs (2 to 4 atoms): 55 to 78 s each on 8 vCPUs (AMD EPYC, Intel Xeon).", "r²SCAN+rVV10 single point of a molecule in VASP, after a rough start in RPBE, 3 runs (2 to 4 atoms): 96 to 104 s each on 8 vCPUs (AMD EPYC).", "relaxations with the learned potential PET-MAD and D3(BJ), 2 runs (120 to 122 atoms): 62 to 137 s each on 16 vCPUs (AMD EPYC, Intel Xeon).", "search for the step's paths with the learned potential PET-MAD and D3(BJ), 2 runs (122 atoms): 5,200 to 7,763 s each on 16 vCPUs (AMD EPYC).", "searches for saddles and their ends with a learned potential, and not DFT, 6 runs (122 atoms): 41 to 315 s each on one shared H100.", "turning groups about their bonds, with no energies, 2 runs: 3 s each on 4 vCPUs (AMD EPYC, Intel Xeon).", "r²SCAN+rVV10 search for saddles and their ends in VASP, with the learned potential PET-MAD choosing the steps, 2 runs (122 atoms): 11,799 to 15,570 s each on 32 vCPUs (AMD EPYC, Intel Xeon).", "rev-vdW-DF2 single point in VASP, after a rough start in RPBE, 9 runs (120 to 122 atoms): 298 to 438 s each on 16 vCPUs (AMD EPYC, Intel Xeon).", "RPBE single point in VASP, after a rough start in RPBE, 9 runs (120 to 122 atoms): 241 to 326 s each on 16 vCPUs (AMD EPYC, Intel Xeon).", "HSE06-D3(BJ) single point in VASP, after a rough start in RPBE, 9 runs (120 to 122 atoms): 933 to 1,148 s each on 32 vCPUs (AMD EPYC, Intel Xeon).", "rev-vdW-DF2 single point of a molecule in VASP, after a rough start in RPBE, 2 runs (2 atoms): 41 to 55 s each on 8 vCPUs (AMD EPYC).", "RPBE single point of a molecule in VASP, after a rough start in RPBE, 2 runs (2 atoms): 19 to 35 s each on 8 vCPUs (AMD EPYC).", "HSE06-D3(BJ) single point of a molecule in VASP, after a rough start in RPBE, 2 runs (2 atoms): 28 to 46 s each on 8 vCPUs (AMD EPYC).", "r²SCAN+rVV10 force constants by finite differences in VASP, 9 runs (120 to 122 atoms): 4,008 to 10,985 s each on 32 vCPUs (AMD EPYC, Intel Xeon).", "r²SCAN+rVV10 force constants by finite differences in VASP, 2 runs (2 atoms): 268 to 322 s each on 8 vCPUs (AMD EPYC)."]}